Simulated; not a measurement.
{"formula": "MgRh2In", "space_group": "P4/mmm", "property": "relaxed structure and formation energy", "method": {"name": "r²SCAN", "program": "dft", "known_error": "On alloys and other crystals with few anions or none in our tests, it missed measured formation enthalpies by 0.05 eV per atom and volumes by 1.5% on average. Its competing phases and elements may have used any of our builds. Put on one zero, their energies agreed within 0.13 meV per atom in nine of ten, but about one magnetic run in fifty ended in another state."}, "notes": ["A learned potential took the relaxation's first steps, and DFT finished it. No distortion of lower symmetry was looked for, except any that an order of spins or orbitals brings, so the crystal may be unstable against one.", "The hull is built from a list of measured and predicted phases of these elements, in the same method. Most of those were relaxed by a learned potential and then loosely by DFT, which in a few left the potential's cell as it was.", "In our tests the cohesive energies of 22 transition metals missed by 0.4 eV per atom on average, and a compound carries its elements' errors in proportion.", "The states at the Fermi level are averaged over about 0.1 eV.", "The formation energy is relative to hcp Mg, fcc Rh and tetragonal In."], "values": {"formation_energy_eV_per_atom": -0.59, "energy_above_hull_meV_per_atom": 12, "cohesive_energy_eV_per_atom": 4.34, "band_gap_eV": 0.0, "states_at_fermi_level_per_eV_per_atom": 0.34, "unenhanced_sommerfeld_coefficient_mJ_per_K2_per_mol_of_atoms": 0.8, "density_g_per_cm3": 9.18, "volume_Å3_per_atom": 15.59, "magnetic_order": "none", "dimensions_of_bonding": 3, "is_polar": false, "nearest_neighbours_Å": {"Mg–Rh": 2.73, "Rh–In": 2.73}, "neighbours": {"Mg": "8 Rh at 2.73 Å, 4 In at 3.14 Å and 2 Mg at 3.17 Å", "Rh": "4 Mg at 2.73 Å, 4 In at 2.73 Å and 6 Rh (4 at 3.14 and 2 at 3.17 Å)", "In": "8 Rh at 2.73 Å, 4 Mg at 3.14 Å and 2 In at 3.17 Å"}, "lowest_mixture_of_other_formulas": [{"formula": "MgRh3In2", "space_group": "P-3m1", "share_of_atoms": 0.6, "formation_energy_eV_per_atom": -0.603, "structure_is_by_analogy": true}, {"formula": "Mg3Rh4In", "space_group": "R-3m", "share_of_atoms": 0.4, "formation_energy_eV_per_atom": -0.535, "structure_is_from": "Alexandria"}], "energy_above_that_mixture_meV_per_atom": -14}, "structure": {"cell": {"a": 4.437, "c": 3.167}, "sites": [["Mg", "1a", 0, 0, 0], ["Rh", "2e", 0, 0.5, 0.5], ["In", "1c", 0.5, 0.5, 0]], "relaxed_in": "r²SCAN", "before_relaxation": {"source": "a calculated one from the Open Quantum Materials Database", "space_group": "P4/mmm", "cell": {"a": 4.475, "c": 3.2}, "sites": [["Mg", "1a", 0, 0, 0], ["Rh", "2e", 0, 0.5, 0.5], ["In", "1c", 0.5, 0.5, 0]]}}, "notes_on_the_results": {"notes": ["The crystal lies 12 meV per atom above another structure of this formula, one from the Materials Project in space group Fm-3m. That structure has a formation energy of −0.602 eV per atom and 15.6 Å³ per atom, and is listed with 4 atoms in its primitive cell. On its own mesh of k-points, that structure's gap is zero in r²SCAN.", "No lower state came from starting with parallel spins."]}, "run_times": {"relaxation_and_ground_state": ["The learned potential PET-MAD, first guess at the structure, which DFT may not use (4 atoms): 9 s on 4 vCPUs (AMD EPYC).", "r²SCAN single point, 4 runs (4 atoms): from 6 s (175 k-points, spin-polarised) to 8 s (504 k-points, spin-polarised, light settings) on 4 vCPUs (AMD EPYC), summing to 27 s.", "r²SCAN relaxation (4 atoms, 588 k-points, 4 steps): 8 s on 4 vCPUs (AMD EPYC).", "r²SCAN relaxation (4 atoms, 3,328 k-points, 4 steps): 9 s on 16 vCPUs (AMD EPYC).", "r²SCAN single point with band energies (4 atoms, 686 k-points, bands at 328 k-points): 12 s on 4 vCPUs (AMD EPYC).", "Together these used 6.1 vCPU-minutes."]}}